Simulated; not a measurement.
{"property": "how strain changes a point defect's energies", "host": "θ-phase CuAl2", "formula": "CuAl2", "defect": "Cr on a site of Cu", "symbol": "Cr_Cu", "method": "Plane-wave PAW DFT, in a supercell of 96 sites with 6×6×6 k-points, Methfessel–Paxton smearing of 0.2 eV and the defect's own symmetry, at 0 K and without vibrations, dispersion or spin–orbit coupling. It started on that site and was rattled and relaxed, and no other site was searched. PBEsol relaxed the atoms to 0.005 eV/Å without strain, and to 0.01 at each strain of the series. r²SCAN and RPBE each moved the atoms again, without strain. Each method has its own lattice and elastic constants, and its cutoff's middle is 390 eV in PBEsol, 570 eV in r²SCAN and 390 eV in RPBE. Each relaxed cell was searched for lower electronic states of that symmetry. A strained one starts from the unstrained structure and magnetic order, so another form may come lower under strain. Dipoles come from the stress less the perfect supercell's, averaged over the defect's own symmetry.", "known_error": "On about 4×4×4 k-points the main method (PBEsol, or RPBE in Fe, Co and Ni) missed 63 measured volumes of solutes and vacancies in elemental metals by just over 25% of their mean size on average, with every clear sign right, which narrowly fails a mark that was set beforehand. It was worst in iron and for both vacancies that were checked, whose contractions came out about twice the measured ones. No compound was checked. The series' departures from straight lines depend on the k-mesh, and are unsure.", "definitions": "Strain and stress are positive in tension. The conventional cell's a lies along x and its b in the plane of x and y, and tensors are listed as xx, yy, zz, yz, xz and xy. The elastic dipole is minus the formation energy's slope in the strain, with the atoms' chemical potentials fixed. The relaxation volume is that energy's slope in the pressure, where 1 Å³ is 6.24 meV/GPa. It's the crystal's change of volume at a fixed number of sites. An atom's listed neighbours are only its nearest, and may leave out bonds that are over about a tenth longer. Under biaxial strain the crystal is a film on the named plane with a free face, and under uniaxial stress a bar along the named direction with free sides, both by linear elasticity.", "notes": ["In this host the slopes under biaxial strain or uniaxial stress may depend on the k-mesh. In three of eight repeats on a finer k-mesh in non-cubic metals, a single defect's slope under biaxial strain or uniaxial stress moved by 12 to 17%, while its volume held."], "host_crystal": {"space_group": "I4/mcm", "a_b_c_Å": {"PBEsol": [5.999, 5.999, 4.818], "r²SCAN": [6.0, 6.0, 4.801], "RPBE": [6.107, 6.107, 4.913]}, "volume_per_atom_Å3": {"PBEsol": 14.45, "r²SCAN": 14.4, "RPBE": 15.27}, "bulk_modulus_GPa": {"PBEsol": 109, "r²SCAN": 114, "RPBE": 94}, "elastic_constants_in_PBEsol_GPa": {"C11": 186, "C12": 78, "C13": 65, "C33": 194, "C44": 33, "C66": 54}}, "structure_in_PBEsol": {"point_group_within_0.04_Å": "422", "in_words": "One Cr has 2 Cu at 2.44 Å and 8 Al at 2.54 Å, and lies on a site of Cu, which in the perfect crystal has 10 neighbours at a mean 2.53 Å. The largest moments, in μB, are 1.51 on Cr.", "nearest_atoms_Å": ["Cr 0.00 0.00 0.00", "Cu 0.00 0.00 2.44", "Cu 0.00 0.00 -2.44", "Al 2.04 -0.96 1.18", "Al 2.04 0.96 -1.18", "Al 0.96 2.04 1.18", "Al -2.04 0.96 1.18", "Al -0.96 -2.04 1.18", "Al 0.96 -2.04 -1.18", "Al -0.96 2.04 -1.18", "Al -2.04 -0.96 -1.18"]}, "change_in_the_cell's_moment_μB": {"PBEsol": 1.8, "r²SCAN": 2.9, "RPBE": 2.5}, "guest's_moment_μB": {"PBEsol": 1.5, "r²SCAN": 2.6, "RPBE": 2.1}, "Bader_charges_and_volumes_in_PBEsol": "Cr -1.37 e and 18.5 Å³; the perfect host's Al +0.90 e and 11.9 Å³; the perfect host's Cu -1.81 e and 19.5 Å³", "elastic_dipole_eV": {"PBEsol": [2.2, 2.2, -0.1, 0.0, 0.0, 0.0], "r²SCAN": [3.9, 3.9, 2.6, 0.0, 0.0, 0.0], "RPBE": [2.4, 2.4, 0.6, 0.0, 0.0, 0.0]}, "relaxation_volume_Å3": {"PBEsol": 2.1, "r²SCAN": 4.9, "RPBE": 3.1}, "slopes_of_the_formation_energy": {"meV_per_%_of_biaxial_strain": {"(0 0 1)": {"PBEsol": -45, "r²SCAN": -61, "RPBE": -45}}, "meV_per_%_of_strain_under_uniaxial_stress": {"[1 0 0]": {"PBEsol": -15, "r²SCAN": -19, "RPBE": -14}}}, "agreement_of_the_methods": "Each of the defect's volumes and slopes has 3 methods. Of the 3 that aren't close to zero, they agree on every sign, and their range is a median 27% of the largest size.", "series_in_PBEsol": {"hydrostatic_pressure": {"volume_change_%": [-1.5, 0.0, 1.5], "pressure_GPa": [1.69, 0.0, -1.58], "defect": {"change_in_formation_energy_meV": [22, 0, -22], "mean_distance_from_Cr_to_its_2_nearest_Cu_Å": [2.424, 2.437, 2.449]}}, "biaxial_strain_on_(0 0 1)": {"strain_%": [-2.0, -1.0, 0.0, 1.0, 2.0], "stress_GPa": [-4.53, -2.26, 0.0, 2.13, 4.16], "volume_change_per_unit_strain": 1.33, "defect": {"change_in_formation_energy_meV": [107, 49, 0, -45, -96], "mean_distance_from_Cr_to_its_2_nearest_Cu_Å": [2.47, 2.454, 2.437, 2.419, 2.403]}}, "uniaxial_stress_along_[1 0 0]": {"strain_%": [-1.0, 0.0, 1.0], "stress_GPa": [-1.43, 0.0, 1.45], "volume_change_per_unit_strain": 0.44, "defect": {"change_in_formation_energy_meV": [16, 0, -15], "mean_distance_from_Cr_to_its_2_nearest_Cu_Å": [2.443, 2.437, 2.431]}}}, "run_times": ["PBEsol relaxation, in the DFT code (96 atoms): 36 s on 32 vCPUs (Intel Xeon).", "PBEsol relaxation and search for lower states of the perfect supercell, in the DFT code (96 atoms): 37 s on 32 vCPUs (AMD EPYC).", "PBEsol relaxation and search for lower states, in the DFT code (96 atoms): 301 s on 32 vCPUs (Intel Xeon).", "PBEsol relaxations and searches for lower states under strain of the perfect supercell, in the DFT code, 3 runs (96 atoms): 70 to 139 s each on 32 vCPUs (AMD EPYC).", "PBEsol relaxations and searches for lower states under strain, in the DFT code, 3 runs (96 atoms): 328 to 1,738 s each on 32 vCPUs (AMD EPYC, Intel Xeon).", "r²SCAN relaxation and search for lower states of the perfect supercell, in the DFT code (96 atoms): 87 s on 32 vCPUs (AMD EPYC).", "r²SCAN relaxation and search for lower states, in the DFT code (96 atoms): 355 s on 32 vCPUs (AMD EPYC).", "RPBE relaxation and search for lower states of the perfect supercell, in the DFT code (96 atoms): 33 s on 32 vCPUs (AMD EPYC).", "RPBE relaxation and search for lower states, in the DFT code (96 atoms): 153 s on 32 vCPUs (AMD EPYC)."]}